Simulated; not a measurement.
{"formula": "Sc2CrCo3", "space_group": "P6_3/mmc", "property": "relaxed structure and formation energy", "method": {"name": "r²SCAN", "program": "dft", "known_error": "On magnetic metals in our tests, it missed measured formation enthalpies by 0.08 eV per atom and volumes by 2% on average. Its competing phases and elements may have used any of our builds. Put on one zero, their energies agreed within 0.13 meV per atom in nine of ten, but about one magnetic run in fifty ended in another state."}, "notes": ["A learned potential took the relaxation's first steps, and DFT finished it. No distortion of lower symmetry was looked for, except any that an order of spins or orbitals brings, so the crystal may be unstable against one.", "The hull is built from a list of measured and predicted phases of these elements, in the same method. Most of those were relaxed by a learned potential and then loosely by DFT, which in a few left the potential's cell as it was.", "In our tests the cohesive energies of 22 transition metals missed by 0.4 eV per atom on average, and a compound carries its elements' errors in proportion.", "The states at the Fermi level are averaged over about 0.1 eV.", "Our list of phases has no other structure of this formula, so none was compared.", "r²SCAN puts the magnetic metals Cr, Fe and Co too low in energy beside many of their compounds, so one that has been made can seem unstable, most of all where that element is among its competing phases. In our tests, the formation energies of CoSb, Co₂P, Zr₂Co, HfCo₂, FeGe, FeSi and Cr₃Si lay about 0.1 to 0.2 eV per atom above measured ones, but those of Pt's alloys with Cr or Fe (CrPt₃, FePt, FePt₃ and Fe₃Pt) lay about as far below.", "A non-collinear magnetic order, of which none was calculated, may be lower.", "r²SCAN can give a metal moments that are too large, or that the real one lacks, and can choose the wrong order."], "caution": "Some of these results are doubtful; see the notes after them.", "structure": {"cell": {"a": 4.899, "c": 8.361}, "sites": [["Sc", "4f", "1/3", "2/3", 0.0707], ["Cr", "2a", 0, 0, 0], ["Co", "6h", 0.8295, 0.659, 0.25]], "relaxed_in": "r²SCAN", "before_relaxation": {"source": "a calculated one from the Alexandria database", "space_group": "P6_3/mmc", "cell": {"a": 4.996, "c": 7.612}, "sites": [["Sc", "4f", "1/3", "2/3", 0.0619], ["Cr", "2a", 0, 0, 0], ["Co", "6h", 0.8304, 0.6608, 0.25]]}}, "values": {"formation_energy_eV_per_atom": -0.122, "energy_above_hull_meV_per_atom": 114, "cohesive_energy_eV_per_atom": 4.41, "band_gap_eV": 0.0, "states_at_fermi_level_per_eV_per_atom": 0.79, "unenhanced_sommerfeld_coefficient_mJ_per_K2_per_mol_of_atoms": 1.87, "density_g_per_cm3": 6.09, "volume_Å3_per_atom": 14.48, "magnetic_order": "ferrimagnetic", "kind_of_order_is_decided_in_this_method": true, "net_moment_μB_per_formula_unit": 3.44, "dimensions_of_bonding": 3, "is_polar": false, "nearest_neighbours_Å": {"Co–Co": 2.39, "Cr–Co": 2.54, "Sc–Co": 2.87}, "neighbours": {"Sc": "9 Co (6 at 2.87 and 3 at 3.02 Å), 3 Cr at 2.89 Å and 4 Sc (1 at 3.00 and 3 at 3.07 Å)", "Cr": "6 Co at 2.54 Å and 6 Sc at 2.89 Å [icosahedron]", "Co": "4 Co (2 at 2.39 and 2 at 2.51 Å), 2 Cr at 2.54 Å and 6 Sc (4 at 2.87 and 2 at 3.02 Å) [icosahedron]"}, "lowest_mixture_of_other_formulas": [{"formula": "ScCo2", "space_group": "Fd-3m", "share_of_atoms": 0.5, "formation_energy_eV_per_atom": -0.275, "structure_is_from": "the Materials Project"}, {"formula": "ScCo", "space_group": "Pm-3m", "share_of_atoms": 0.333, "formation_energy_eV_per_atom": -0.295, "structure_is_from": "the Materials Project"}, {"formula": "Cr", "share_of_atoms": 0.167}], "energy_above_that_mixture_meV_per_atom": 114}, "notes_on_the_results": {"notes": ["The formation energy is relative to hcp Sc (ferromagnetic in r²SCAN, unlike the real metal; the moments lower that metal by about 40 meV per Sc atom), antiferromagnetic bcc Cr and ferromagnetic fcc Co (lower in r²SCAN than its usual form).", "In its magnetic order, a distortion shifts atoms by up to 0.01 Å, which is averaged out in the structure that is given."]}, "run_times": {"relaxation_and_ground_state": ["The learned potential PET-OMat, first guess at the structure, which DFT may not use (12 atoms): 10 s on 4 vCPUs (AMD EPYC).", "r²SCAN single point, 12 runs (12 atoms): from 12 s (320 k-points, light settings) to 41 s (75 k-points, spin-polarised) on 4 vCPUs (AMD EPYC), summing to 5.6 min.", "r²SCAN single point, 28 runs (spin-polarised): from 12 s (12 atoms, 600 k-points) to 1.7 min (12 atoms, 320 k-points, light settings) on 16 vCPUs (AMD EPYC), summing to 18 min.", "r²SCAN relaxation, 10 runs: from 7 s (12 atoms, 320 k-points, 2 steps) to 98 s (24 atoms, 128 k-points, spin-polarised, 8 steps) on 16 vCPUs (AMD EPYC), summing to 4.9 min.", "r²SCAN single point (12 atoms, 320 k-points, spin-polarised, light settings): 53 s on 4 vCPUs (AMD EPYC).", "r²SCAN single point with band energies (12 atoms, 600 k-points, bands at 161 k-points, spin-polarised): 26 s on 16 vCPUs (AMD EPYC).", "Together these used 6.6 vCPU-hours."]}}